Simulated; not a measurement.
{"series": "Guests put into the same voids of amorphous Mo₂C", "what_changes": "the guest", "about": "These values are gathered from the members' own records, and the series may have further members that aren't given here. A pair of members is compared in the methods that have both. The methods disagree on it if two put it in opposite orders, each by more than any stated margin, and it's otherwise too close to tell if one is within that margin. Signs are counted likewise. A percentage is null where the mean size is within the margin. Agreement between methods doesn't show that they're right.", "quantities": [{"quantity": "the mean solution energy of an extra atom that was put into a void, against its element, in eV", "methods_and_checks": ["Plane-wave PAW DFT, on paths that a learned potential proposed, in cells of 100 to 120 atoms that learned potentials quenched. The other methods are single points on them, and PBEsol's and RPBE's are scaled to their own volumes. This missed its check. It rests on three loose measurements of Cu's activation energy, with a mark of 25% on average. The last probably includes the energy of solution, and our mean top over the element is 58% under it. We found no value that we could use for amorphous Ta–N, Ta–Si–N, Ti–Si–N, W–N or a carbide. In 32 scored cases in metallic glasses the same barrier was on average 53% off, and too low in all. So these single hops' barriers and rates shouldn't be taken for those of long-range diffusion. No solution energy was checked. Sites differ, so in nitrides and carbides a case's mean solution energy has a standard error of about 0.24 eV (34% of its typical size), and its mean barrier one of 0.23 eV (18%). In other hosts those are 0.16 eV (26%) and 0.18 eV (16%)."], "members": [{"member": "Li", "PBEsol": 0.52, "RPBE": 0.62}, {"member": "Be", "r²SCAN": -0.17, "PBEsol": -0.29, "RPBE": -0.18}, {"member": "B", "note": "In 1 of 6 places it took a host atom's site.", "r²SCAN": -0.09, "PBEsol": -0.24, "RPBE": -0.11}, {"member": "Na", "note": "In 1 of 6 places it took a host atom's site. Its record has doubts on 2 of 6 places.", "PBEsol": 3.01, "RPBE": 3.0}, {"member": "Mg", "note": "In 1 of 6 places it took a host atom's site.", "PBEsol": 1.4, "RPBE": 1.51}, {"member": "Al", "note": "In 1 of 6 places it took a host atom's site. Its record has doubts on 2 of 6 places.", "PBEsol": 0.84, "RPBE": 0.88}, {"member": "Si", "note": "In 1 of 6 places it took a host atom's site. Its record has doubts on 3 of 6 places.", "r²SCAN": 0.51, "PBEsol": 0.2, "RPBE": 0.47}, {"member": "P", "note": "In 1 of 6 places it took a host atom's site.", "r²SCAN": -0.27, "RPBE": -0.17}, {"member": "K", "note": "In 3 of 6 places it took a host atom's site.", "r²SCAN": 4.28, "PBEsol": 4.4, "RPBE": 4.67}, {"member": "Ti", "note": "In 1 of 6 places it took a host atom's site.", "r²SCAN": -0.33, "RPBE": -0.2}, {"member": "V", "note": "Its record has doubts on 1 of 6 places.", "r²SCAN": -0.08, "PBEsol": -0.14, "RPBE": -0.03}, {"member": "Cr"}, {"member": "Mn"}, {"member": "Fe"}, {"member": "Ni"}, {"member": "Cu", "note": "In 1 of 6 places it took a host atom's site.", "PBEsol": 1.1, "RPBE": 1.27}, {"member": "Zn", "note": "In 1 of 6 places it took a host atom's site.", "PBEsol": 1.53, "RPBE": 1.73}, {"member": "Ga", "note": "In 1 of 6 places it took a host atom's site.", "r²SCAN": 1.12, "PBEsol": 0.95}, {"member": "Ge", "note": "In 2 of 6 places it took a host atom's site. Its record has doubts on 2 of 6 places.", "PBEsol": 0.93, "RPBE": 1.2}, {"member": "Y", "note": "In 3 of 6 places it took a host atom's site.", "r²SCAN": 0.83, "RPBE": 0.92}, {"member": "Zr", "note": "In 3 of 6 places it took a host atom's site. Its record has doubts on 2 of 6 places.", "r²SCAN": 0.09, "PBEsol": 0.05, "RPBE": 0.2}, {"member": "Nb", "note": "In 1 of 6 places it took a host atom's site.", "PBEsol": 0.44}, {"member": "Mo", "note": "In 2 of 6 places it took a host atom's site. Its record has doubts on 1 of 6 places.", "r²SCAN": 0.91, "PBEsol": 0.73, "RPBE": 0.83}, {"member": "Ru", "note": "In 3 of 6 places it took a host atom's site.", "PBEsol": 0.77, "RPBE": 0.87}, {"member": "Rh", "note": "In 3 of 6 places it took a host atom's site. Its record has doubts on 1 of 6 places.", "r²SCAN": 0.73, "PBEsol": 0.68, "RPBE": 0.73}, {"member": "Pd", "note": "In 1 of 6 places it took a host atom's site. Its record has doubts on 2 of 6 places.", "PBEsol": 1.27, "RPBE": 1.47}, {"member": "Ag", "note": "In 3 of 6 places it took a host atom's site. Its record has doubts on 1 of 6 places.", "r²SCAN": 2.28, "PBEsol": 2.07, "RPBE": 2.29}, {"member": "In", "note": "In 1 of 6 places it took a host atom's site.", "r²SCAN": 1.93, "PBEsol": 1.76, "RPBE": 2.09}, {"member": "Sn", "note": "In 2 of 6 places it took a host atom's site. Its record has doubts on 1 of 6 places.", "r²SCAN": 1.55, "PBEsol": 1.35, "RPBE": 1.63}, {"member": "Sb", "note": "In 2 of 6 places it took a host atom's site. Its record has doubts on 1 of 6 places.", "r²SCAN": 1.6, "PBEsol": 1.31, "RPBE": 1.65}, {"member": "La", "note": "In 3 of 6 places it took a host atom's site. Its record has doubts on 1 of 6 places.", "r²SCAN": 1.79, "PBEsol": 1.48, "RPBE": 1.83}, {"member": "Ta", "note": "In 1 of 6 places it took a host atom's site. Its record has doubts on 2 of 6 places.", "r²SCAN": 0.46, "PBEsol": 0.4, "RPBE": 0.47}, {"member": "W", "note": "In 2 of 6 places it took a host atom's site. Its record has doubts on 2 of 6 places.", "r²SCAN": 1.24, "PBEsol": 1.02, "RPBE": 1.14}, {"member": "Re", "note": "In 3 of 6 places it took a host atom's site. Its record has doubts on 1 of 6 places.", "r²SCAN": 1.27, "PBEsol": 1.21, "RPBE": 1.26}, {"member": "Ir", "note": "In 4 of 6 places it took a host atom's site. Its record has doubts on 1 of 6 places.", "r²SCAN": 0.82, "PBEsol": 0.76, "RPBE": 0.81}, {"member": "Pt", "note": "In 1 of 6 places it took a host atom's site. Its record has doubts on 1 of 6 places.", "r²SCAN": 0.65, "PBEsol": 0.51, "RPBE": 0.65}, {"member": "Au", "note": "In 1 of 6 places it took a host atom's site. Its record has doubts on 2 of 6 places.", "PBEsol": 2.05, "RPBE": 2.32}, {"member": "Bi", "note": "In 2 of 6 places it took a host atom's site. Its record has doubts on 1 of 6 places.", "r²SCAN": 3.41, "PBEsol": 3.06, "RPBE": 3.4}]}, {"quantity": "the mean barrier of the lowest single hop that was found from where it came to rest, in eV", "methods_and_checks": ["Plane-wave PAW DFT, on paths that a learned potential proposed, in cells of 100 to 120 atoms that learned potentials quenched. The other methods are single points on them, and PBEsol's and RPBE's are scaled to their own volumes. This missed its check. It rests on three loose measurements of Cu's activation energy, with a mark of 25% on average. The last probably includes the energy of solution, and our mean top over the element is 58% under it. We found no value that we could use for amorphous Ta–N, Ta–Si–N, Ti–Si–N, W–N or a carbide. In 32 scored cases in metallic glasses the same barrier was on average 53% off, and too low in all. So these single hops' barriers and rates shouldn't be taken for those of long-range diffusion. No solution energy was checked. Sites differ, so in nitrides and carbides a case's mean solution energy has a standard error of about 0.24 eV (34% of its typical size), and its mean barrier one of 0.23 eV (18%). In other hosts those are 0.16 eV (26%) and 0.18 eV (16%)."], "members": [{"member": "Li", "r²SCAN": 1.34, "PBEsol": 1.36, "RPBE": 1.25}, {"member": "Be", "PBEsol": 1.47, "RPBE": 1.32}, {"member": "B", "note": "In 1 of 6 places it took a host atom's site.", "r²SCAN": 0.8, "PBEsol": 0.8, "RPBE": 0.74}, {"member": "Na", "note": "In 1 of 6 places it took a host atom's site. Its record has doubts on 2 of 6 places.", "r²SCAN": 2.11, "PBEsol": 2.06, "RPBE": 2.02}, {"member": "Mg", "note": "In 1 of 6 places it took a host atom's site.", "r²SCAN": 2.22, "PBEsol": 2.2, "RPBE": 2.08}, {"member": "Al", "note": "In 1 of 6 places it took a host atom's site. Its record has doubts on 2 of 6 places.", "r²SCAN": 1.51, "RPBE": 1.4}, {"member": "Si", "note": "In 1 of 6 places it took a host atom's site. Its record has doubts on 3 of 6 places.", "r²SCAN": 1.14, "PBEsol": 1.15, "RPBE": 1.05}, {"member": "P", "note": "In 1 of 6 places it took a host atom's site.", "r²SCAN": 1.38, "PBEsol": 1.41, "RPBE": 1.3}, {"member": "K", "note": "5 of 6 places gave a value. In 3 of 6 places it took a host atom's site.", "r²SCAN": 4.09, "PBEsol": 4.08, "RPBE": 3.91}, {"member": "Ti", "note": "In 1 of 6 places it took a host atom's site.", "r²SCAN": 2.25, "PBEsol": 2.22, "RPBE": 2.15}, {"member": "V", "note": "Its record has doubts on 1 of 6 places.", "r²SCAN": 1.94, "PBEsol": 1.93, "RPBE": 1.88}, {"member": "Cr"}, {"member": "Mn"}, {"member": "Fe"}, {"member": "Ni"}, {"member": "Cu", "note": "In 1 of 6 places it took a host atom's site.", "r²SCAN": 1.42, "PBEsol": 1.49, "RPBE": 1.34}, {"member": "Zn", "note": "In 1 of 6 places it took a host atom's site.", "PBEsol": 1.38, "RPBE": 1.28}, {"member": "Ga", "note": "In 1 of 6 places it took a host atom's site.", "r²SCAN": 1.42, "PBEsol": 1.41, "RPBE": 1.38}, {"member": "Ge", "note": "In 2 of 6 places it took a host atom's site. Its record has doubts on 2 of 6 places.", "r²SCAN": 1.86, "PBEsol": 1.86, "RPBE": 1.77}, {"member": "Y", "note": "In 3 of 6 places it took a host atom's site.", "r²SCAN": 4.49, "PBEsol": 4.55, "RPBE": 4.29}, {"member": "Zr", "note": "In 3 of 6 places it took a host atom's site. Its record has doubts on 2 of 6 places.", "r²SCAN": 3.52, "PBEsol": 3.53, "RPBE": 3.33}, {"member": "Nb", "note": "In 1 of 6 places it took a host atom's site.", "r²SCAN": 2.6, "PBEsol": 2.66, "RPBE": 2.49}, {"member": "Mo", "note": "In 2 of 6 places it took a host atom's site. Its record has doubts on 1 of 6 places.", "PBEsol": 2.37, "RPBE": 2.29}, {"member": "Ru", "note": "In 3 of 6 places it took a host atom's site.", "r²SCAN": 2.09, "PBEsol": 2.26, "RPBE": 1.96}, {"member": "Rh", "note": "In 3 of 6 places it took a host atom's site. Its record has doubts on 1 of 6 places.", "r²SCAN": 2.13, "PBEsol": 2.25, "RPBE": 2.06}, {"member": "Pd", "note": "In 1 of 6 places it took a host atom's site. Its record has doubts on 2 of 6 places.", "r²SCAN": 1.58, "PBEsol": 1.63, "RPBE": 1.5}, {"member": "Ag", "note": "In 3 of 6 places it took a host atom's site. Its record has doubts on 1 of 6 places.", "r²SCAN": 1.82, "PBEsol": 1.94, "RPBE": 1.75}, {"member": "In", "note": "In 1 of 6 places it took a host atom's site.", "r²SCAN": 2.09, "PBEsol": 2.08, "RPBE": 2.02}, {"member": "Sn", "note": "In 2 of 6 places it took a host atom's site. Its record has doubts on 1 of 6 places.", "r²SCAN": 1.65, "PBEsol": 1.65}, {"member": "Sb", "note": "In 2 of 6 places it took a host atom's site. Its record has doubts on 1 of 6 places.", "r²SCAN": 1.74, "PBEsol": 1.75, "RPBE": 1.67}, {"member": "La", "note": "5 of 6 places gave a value. In 3 of 6 places it took a host atom's site. Its record has doubts on 1 of 6 places.", "r²SCAN": 2.65, "PBEsol": 2.83, "RPBE": 2.51}, {"member": "Ta", "note": "In 1 of 6 places it took a host atom's site. Its record has doubts on 2 of 6 places.", "r²SCAN": 2.32, "PBEsol": 2.26, "RPBE": 2.25}, {"member": "W", "note": "In 2 of 6 places it took a host atom's site. Its record has doubts on 2 of 6 places.", "PBEsol": 2.18, "RPBE": 2.11}, {"member": "Re", "note": "In 3 of 6 places it took a host atom's site. Its record has doubts on 1 of 6 places.", "r²SCAN": 2.09, "PBEsol": 2.17, "RPBE": 1.97}, {"member": "Ir", "note": "In 4 of 6 places it took a host atom's site. Its record has doubts on 1 of 6 places.", "PBEsol": 2.09, "RPBE": 1.91}, {"member": "Pt", "note": "In 1 of 6 places it took a host atom's site. Its record has doubts on 1 of 6 places.", "r²SCAN": 2.11, "RPBE": 2.04}, {"member": "Au", "note": "In 1 of 6 places it took a host atom's site. Its record has doubts on 2 of 6 places.", "r²SCAN": 1.29, "PBEsol": 1.3, "RPBE": 1.2}, {"member": "Bi", "note": "In 2 of 6 places it took a host atom's site. Its record has doubts on 1 of 6 places.", "r²SCAN": 2.08, "PBEsol": 2.06, "RPBE": 1.97}]}, {"quantity": "the mean energy at that hop's top, against the guest's element, in eV", "methods_and_checks": ["Plane-wave PAW DFT, on paths that a learned potential proposed, in cells of 100 to 120 atoms that learned potentials quenched. The other methods are single points on them, and PBEsol's and RPBE's are scaled to their own volumes. This missed its check. It rests on three loose measurements of Cu's activation energy, with a mark of 25% on average. The last probably includes the energy of solution, and our mean top over the element is 58% under it. We found no value that we could use for amorphous Ta–N, Ta–Si–N, Ti–Si–N, W–N or a carbide. In 32 scored cases in metallic glasses the same barrier was on average 53% off, and too low in all. So these single hops' barriers and rates shouldn't be taken for those of long-range diffusion. No solution energy was checked. Sites differ, so in nitrides and carbides a case's mean solution energy has a standard error of about 0.24 eV (34% of its typical size), and its mean barrier one of 0.23 eV (18%). In other hosts those are 0.16 eV (26%) and 0.18 eV (16%)."]}]}